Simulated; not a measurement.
{"formula": "W2RhPt5", "space_group": "Amm2", "property": "plasma frequency and Fermi velocity", "method": {"name": "r²SCAN", "program": "The DFT code and BoltzTraP2 26.3.1", "known_error": "In our tests on 28 metals, its plasma frequencies missed the measured ones by 13% in the median and were mostly too high, most of all in the magnets Fe and FeSn, at 1.7 and 2.6 times the measured."}, "notes": ["BoltzTraP2 interpolated the bands from 283 irreducible k-points. The sums over the Fermi surface are at 300 K, without spin–orbit coupling. The plasma frequency is Drude's, unscreened. All electrons are taken to have one mean free path λ, which isn't calculated. Correlations that make electrons heavier are left out."], "values": {"plasma_frequency_eV": 3.81, "rms_fermi_velocity_1e5_m_per_s": 5.03, "resistivity_times_mean_free_path_1e-16_ohm_m2": 18.3, "lowest_plasma_frequency_eV": 2.42, "highest_plasma_frequency_eV": 4.36, "resistivity_times_mean_free_path_along_best_axis_1e-16_ohm_m2": 14.0, "resistivity_times_mean_free_path_along_worst_axis_1e-16_ohm_m2": 43.7}, "structure": {"cell": {"a": 4.591, "b": 5.488, "c": 9.576}, "sites": [["W", "2a", 0, 0, 0], ["W", "2b", 0.5, 0, 0.3367], ["Rh", "2a", 0, 0, 0.4943], ["Pt", "2b", 0.5, 0, 0.8394], ["Pt", "4d", 0, 0.2431, 0.2526], ["Pt", "4e", 0.5, 0.2444, 0.0822]], "relaxed_in": "r²SCAN", "starting_structure": "a calculated one from the Open Quantum Materials Database"}, "ground_state": {"method": "r²SCAN", "program": "dft", "energy_above_hull_meV_per_atom": 65, "magnetic_order": "none"}, "notes_on_the_results": {"notes": ["The plasma frequency is 4.36 eV along c, 4.31 along b and 2.42 along a, with a root mean square of 3.81. On their own k-mesh, these sums have 0.33 states per eV and atom at the Fermi level.", "The resistivity times λ is 14.0 × 10⁻¹⁶ Ω m² along c, 14.5 along b and 43.7 along a, with a harmonic mean of 18.3."]}, "run_times": {"this_property": ["r²SCAN single point with band energies (8 atoms, 360 k-points, bands at 115 k-points): 43 s on 4 vCPUs (Intel Xeon).", "r²SCAN single point with band energies, 2 runs (8 atoms, 360 k-points): 13 s (bands at 283 k-points) and 15 s (bands at 320 k-points) on 16 vCPUs (AMD EPYC).", "BoltzTraP2, band interpolation and Boltzmann transport, 2 runs (8 atoms, 8 bands): 7 s (115 irreducible k-points) and 9 s (283 irreducible k-points) on 4 vCPUs (AMD EPYC).", "Together these used 11 vCPU-minutes."]}}